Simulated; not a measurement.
{"formula": "BaMn2As2", "space_group": "I4/mmm", "property": "the gap and the moments in a hybrid functional", "method": {"name": "a hybrid functional, starting from the crystal as relaxed in r²SCAN", "program": "dft", "settings": {"hybrid": "B3LYP"}, "run_in": "B3LYP", "as_run": ["The DFT code calculated the crystal as relaxed in r²SCAN, with no atom moved and in its magnetic order, in B3LYP, which has 20% exact exchange at every range, with parameters fitted to molecules."], "in_general": "Bands and any moments are made self-consistent in the hybrid from the ground state's magnetic order, with atoms held and without spin–orbit coupling. The less a crystal screens, the more exact exchange it needs. In our tests against 125 nonmagnetic solids' measured gaps, HSE06 was mostly nearer where PBE0 gave under 5 eV, which averaged 0.5 too wide. PBE0 was nearer above. Beyond 6.5 eV both fell short. The DFT code gives the levels and the moments, and our own scripts find the band edges among them."}, "notes": ["The DFT code calculated the crystal as relaxed in r²SCAN, with no atom moved and in its magnetic order, in B3LYP, which has 20% exact exchange at every range, with parameters fitted to molecules."], "structure": {"cell": {"a": 4.162, "c": 13.491}, "sites": [["Ba", "2a", 0, 0, 0], ["Mn", "4d", 0, 0.5, 0.25], ["As", "4e", 0, 0, 0.3593]], "relaxed_in": "r²SCAN", "starting_structure": "a calculated one from the Materials Project"}, "values": {"band_gap_by_B3LYP_in_eV": 1.53}, "notes_on_the_results": {"notes": ["Band gap (B3LYP): 1.53 eV, indirect, from Γ to a point near k = (0, 0, 0.67). The least direct gap is 1.75 eV, at a point near k = (0, 0, 0.67). r²SCAN's own gap is 0.59 eV, and its least direct gap is 0.79 eV. Here k is in the reciprocal axes of the conventional cell.", "Moments in B3LYP: Mn 4.05 (3.94 before) μB, with a net moment of 0.00 μB per formula unit."]}, "run_times": {"this_calculation": ["B3LYP single point (5 atoms, 75 k-points, spin-polarised): 22 s on 16 vCPUs (AMD EPYC).", "B3LYP single point with band energies, 2 runs (5 atoms, 75 k-points, spin-polarised): 45 s (bands at 1 k-point) and 47 s (bands at 4 k-points) on 16 vCPUs.", "Together these used 30 vCPU-minutes."]}}